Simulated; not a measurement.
{"formula": "TaCl4F", "space_group": "I-4", "property": "electric field gradients and quadrupole couplings", "method": {"name": "r²SCAN+rVV10", "program": "dft", "known_error": "In our tests on 74 crystals, 83 quadrupole couplings of various elements lay typically 10% from the measured ones, and within 25% four times in five, though small ones can be far off."}, "notes": ["The gradients are for atoms at rest. Vzz is the tensor's principal value of largest size. A coupling is the size of eQVzz/h, for the isotope's tabulated quadrupole moment Q (Stone, IAEA, INDC(NDS)-0833, 2021). A site's number counts its element's sites in the structure's order.", "Spin–orbit coupling is left out, which can move the gradients at and beside Ta. In our tests it moved some heavy elements' by next to nothing, and Bi's in Bi₂Se₃ by over half.", "The remaining notes are on the crystal's structure and ground state.", "In a crystal of molecules, the gap in r²SCAN+rVV10 was typically 35 to 45% narrower than by G₀W₀ in our tests."], "caution": "The crystal's structure or ground state is in some doubt; see the notes after the results.", "structure": {"cell": {"a": 12.496, "c": 7.98}, "sites": [["Ta", "8g", 0.0476, 0.227, 0.0314], ["Cl", "8g", 0.042, 0.1701, 0.3066], ["Cl", "8g", 0.0368, 0.2336, 0.743], ["Cl", "8g", 0.0604, 0.6299, 0.0709], ["Cl", "8g", 0.1921, 0.7085, 0.4519], ["F", "8g", 0.0825, 0.8751, 0.0085]], "relaxed_in": "r²SCAN+rVV10", "starting_structure": "a measured one from the Crystallography Open Database"}, "values": {"sites": {"Ta": {"Vzz_1e21_V_per_m2": -14.5, "asymmetry": 0.48, "isotope": "181Ta", "quadrupole_coupling_size_MHz": 1113, "highest_NQR_line_MHz": 233}, "Cl1": {"Vzz_1e21_V_per_m2": 7.48, "asymmetry": 0.12, "Vzz_axis": "towards a neighbouring Ta", "isotope": "35Cl", "quadrupole_coupling_size_MHz": 14.8, "highest_NQR_line_MHz": 7.41}, "Cl2": {"Vzz_1e21_V_per_m2": 7.61, "asymmetry": 0.13, "Vzz_axis": "towards a neighbouring Ta", "isotope": "35Cl", "quadrupole_coupling_size_MHz": 15.0, "highest_NQR_line_MHz": 7.54}, "Cl3": {"Vzz_1e21_V_per_m2": 6.76, "asymmetry": 0.47, "Vzz_axis": "towards a neighbouring Ta", "isotope": "35Cl", "quadrupole_coupling_size_MHz": 13.4, "highest_NQR_line_MHz": 6.92}, "Cl4": {"Vzz_1e21_V_per_m2": 6.52, "asymmetry": 0.34, "Vzz_axis": "at right angles to c (towards a neighbouring Ta)", "isotope": "35Cl", "quadrupole_coupling_size_MHz": 12.9, "highest_NQR_line_MHz": 6.56}, "F": {"Vzz_1e21_V_per_m2": 12.1, "asymmetry": 0.26}}}, "ground_state": {"method": "r²SCAN+rVV10", "program": "dft", "energy_above_hull_meV_per_atom": 0, "magnetic_order": "none"}, "notes_on_the_results": {"notes": ["By Löwdin's projections, Cl1's p orbital along the axis of Vzz holds 1.68 electrons, and the two across it 1.82 each on average; Cl2's p orbital along the axis of Vzz holds 1.68 electrons, and the two across it 1.82 each on average; Cl3's p orbital along the axis of Vzz holds 1.67 electrons, and the two across it 1.80 each on average. These counts move charge from anions to cations, so they compare only between sites with like neighbours, and to about 0.03 electron. In our tests an imbalance of under 0.2 electron followed the gradient poorly.", "The remaining notes are on the crystal's structure and ground state.", "The crystal's relaxation moved far from the starting structure."]}, "run_times": {"this_property": ["r²SCAN+rVV10 single point with electric field gradients (24 atoms, 81 k-points): 33 s on 16 vCPUs (AMD EPYC).", "r²SCAN+rVV10 single point (24 atoms, 81 k-points): 31 s on 16 vCPUs (AMD EPYC).", "Together these used 17 vCPU-minutes."]}}